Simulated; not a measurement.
{"formula": "Ag3PO4", "space_group": "Pmn2_1", "property": "spin–orbit splittings at the band edges", "method": {"name": "r²SCAN with spin–orbit coupling", "program": "dft", "known_error": "In our tests on 11 semiconductors with no atom heavier than tellurium, r²SCAN's split-off energies were typically 5% under the measured ones (in Carrier and Wei, arXiv:cond-mat/0403409), while its gaps are usually too narrow, and its spin splittings have had only one test against measurement (Sakano et al., arXiv:1205.3005)."}, "notes": ["The bands, and so the gap, were made self-consistent with spin–orbit coupling, with no atom moved.", "Coordinates of k are in the reciprocal axes of the conventional cell.", "The remaining notes are on the crystal's structure and ground state.", "r²SCAN puts Cu's and Ag's filled d levels too high, so such a compound's gap is typically 0.8 to 1.5 eV too narrow, and can close."], "caution": "Some of these results are doubtful; see the notes after them.", "structure": {"cell": {"a": 6.976, "b": 5.809, "c": 5.454}, "sites": [["Ag", "2a", 0, 0.1972, 0], ["Ag", "4b", 0.2304, 0.615, 0.0356], ["P", "2a", 0, 0.8699, 0.5082], ["O", "2a", 0, 0.1296, 0.5685], ["O", "2a", 0, 0.8379, 0.2267], ["O", "4b", 0.1802, 0.7562, 0.6219]], "relaxed_in": "r²SCAN", "starting_structure": "a calculated one from the Alexandria database"}, "values": {"r²SCAN_gap_without_the_coupling_eV": 0.69, "r²SCAN_gap_with_the_coupling_eV": 0.65, "valence_top_at": "near k = (0.48, 0.5, 0)", "conduction_bottom_at": "Γ", "valence_spin_splitting_meV": 5, "valence_spin_splitting_coefficient_α_eV_Å": 0.13, "conduction_spin_splitting_meV": 0, "conduction_spin_splitting_coefficient_α_eV_Å": "under 0.05"}, "ground_state": {"method": "r²SCAN", "program": "dft", "energy_above_hull_meV_per_atom": 24, "magnetic_order": "none"}, "notes_on_the_results": {"notes": ["r²SCAN's gap with the coupling, 0.65 eV, is well under HSE06's with spin–orbit coupling, 1.78, which can make the spin splittings many times too large.", "Without the coupling, neither edge is a threefold level that lies clear of the other bands, so no split-off energy is given.", "Spins at the valence edge: the band's two branches lie 5.0 meV apart. The edge lies 0.019 Å⁻¹ from the zone-boundary point k = (0.5, 0.5, 0), where time reversal makes them meet, and 1.4 meV higher than the band there. Near that point they part by 2αk, with a linear coefficient α of 0.13 eV Å along [1 0 0] and next to nothing across it. The spins keep mostly to one axis, along [0 1 0]. Their component along it makes up 100% of their squared length, with each direction of k weighted by its splitting squared. Rashba's pattern makes up 50% of the spins' squared length, with the same weights.", "Spins at the conduction edge: the band's two branches lie within 1 meV of each other. Near Γ they have no splitting that is linear in k, or one with a coefficient under 0.05 eV Å. The fit gives about 0.015, which is too small to be resolved here.", "The remaining notes are on the crystal's structure and ground state.", "The crystal lies 24 meV per atom above another structure of this formula, one built by analogy with a form of Ag₃VO₄, in space group C2/c.", "Another structure of this formula, a measured one (COD 1007043) in space group P-43n, lies 12 meV per atom below the crystal."]}, "run_times": {"this_property": ["r²SCAN+SOC single point with band energies (16 atoms, 72 k-points, with a search for the band edges over many further k-points): 63 s on 16 vCPUs (AMD EPYC)."]}}